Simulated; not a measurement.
{"formula": "BiAsSe", "space_group": "C2/m", "property": "surface energy and work function", "of": {"face": "(0 0 1)", "termination": "Se, with Bi at 0.61 Å beneath it as cut"}, "method": {"name": "r²SCAN+rVV10 on a slab", "program": "dft", "known_error": "In our r²SCAN tests, work functions were 0.2 eV too low on average and up to 0.7 (37 faces of 16 crystals), and five elements' mean surface energies within 21% of measurement; compounds' are untested."}, "notes": ["The surface stress is rough: in our test on one face of a metal, it went from 0.8 to 1.9 N/m with the mesh and the thickness.", "Layers, chains or molecules can stay where the learned potential left them, with forces under the limit, so the outer atoms' moves are unsure.", "The cut breaks no bond between nearest neighbours.", "The slab is bare and stoichiometric. A learned potential (PET-OMat) chose its cut and starting positions, from which r²SCAN+rVV10 relaxed it, with its middle held. A reconstruction may have been missed, and no other thickness was tried.", "The values leave out spin–orbit coupling."], "caution": "The crystal's structure or ground state is in some doubt; see the notes after the results.", "values": {"surface_energy_J_per_m2": 0.23, "cleavage_energy_meV_per_A2": 29.0, "work_function_eV": 4.86, "tensile_surface_stress_averaged_over_directions_N_per_m": 0.1, "outer_atoms_move_out_from_slab_middle_A": {"Se": 0.02}}, "structure": {"cell": {"a": 5.765, "b": 5.672, "c": 10.102, "beta": 90.07}, "sites": [["Bi", "4i", 0.2127, 0, 0.2922], ["As", "4i", 0.211, 0, 0.015], ["Se", "4i", 0.2599, 0, 0.6476]], "relaxed_in": "r²SCAN+rVV10", "starting_structure": "a calculated one from the Alexandria database", "slab": {"atoms": 12, "thickness_A": 20.2, "surface_cell": {"a": 4.04, "b": 4.04, "gamma": 89.1}}}, "ground_state": {"method": "r²SCAN+rVV10", "program": "dft", "energy_above_hull_meV_per_atom": 86, "magnetic_order": "none"}, "notes_on_the_results": {"notes": ["The slab has a gap of 0.14 eV, at whose middle the Fermi level is taken.", "The remaining notes are on the crystal's structure and ground state.", "The ground state's bands, in r²SCAN+rVV10, touch or overlap only slightly, and that functional can close a real gap."]}, "run_times": {"this_property": ["The learned potential PET-OMat, first guess at the structure, which DFT may not use (6 atoms): 11 s on 4 vCPUs (AMD EPYC).", "The learned potential PET-OMat, screening and relaxations of candidate slabs, 3 runs (at most 128 atoms): from 34 s (1 face) to 2.3 min (14 faces) on 16 vCPUs, summing to 3.7 min.", "r²SCAN+rVV10 relaxation in a fixed cell, 3 runs (cell with vacuum): from 23 s (12 atoms, 81 k-points, 7 steps) to 1.7 min (24 atoms, 36 k-points, 7 steps) on 16 vCPUs, summing to 2.7 min.", "r²SCAN+rVV10 single point, 6 runs: from 12 s (6 atoms, 1,372 k-points) to 85 s (30 atoms, 60 k-points, cell with vacuum) on 16 vCPUs, summing to 3.5 min.", "r²SCAN+rVV10 single point with band energies, 2 runs (cell with vacuum): 23 s (12 atoms, 196 k-points, bands at 34 k-points) and 37 s (30 atoms, 60 k-points, bands at 22 k-points) on 16 vCPUs (AMD EPYC).", "Together these used 2.9 vCPU-hours.", "These runs were for 3 cuts of its faces together."]}}